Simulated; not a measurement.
{"what": "Modifying a surface, as before an etch: OH replaced by Br, on AlN(10-10), with one OH on each top Al and one H on each top N", "coverage": "1 exchange in the cell, which is 1.1 per nm², or 1/6 for each (1×1) cell of the unreconstructed face", "series": "The coverage changes, through 1, 2, 4 and 6 in the cell.", "method": "Plane-wave PAW DFT in our DFT code, with a smooth cutoff centred on 570 eV, a Γ-centred 2×2 mesh, a dipole correction, and Gaussian smearing of 0.02 eV, extrapolated to zero. Slabs and gases were relaxed in r²SCAN+rVV10. RPBE, rev-vdW-DF2 and HSE06 are single points on the r²SCAN+rVV10 structures and lattice, and of those only rev-vdW-DF2 has dispersion. The cell keeps the untreated lattice, so a modified layer can be strained. Energies have no zero-point, thermal or spin–orbit terms, and none is a barrier. Each slab's energy had a search for lower electronic states, spin-polarised ones included (a lighter one in HSE06). Each gas is the lowest of a few shapes, in each functional's own lowest spin, which needn't be the measured ground state.", "starting_surface": "Al₄₈H₂₄N₄₈O₁₂, over 92.6 Å². The slab was cut from the bulk crystal, with 4 bilayers and the same ending on its back. That and the lowest 2 bilayers are held. The best arrangements from annealing with the learned potential PET-MAD-S were at most 0.01 eV lower in DFT.", "search": "Basin hopping with short anneals, on the learned potentials PET-MAD-XS and PET-MAD-S (1.6), which have no spin, tried 5,164 structures, with the added atoms on the surface, in its bonds and beneath it. The lowest structures with other added elements were also tried here, first on a learned potential. The surface's own atoms could move, but none was added or lost beyond the exchange, which fixes only the net composition. A structure didn't count if a molecule had come off (but for a hydride that hydrogen bonds hold), if two like added atoms had bonded, if one lay among the held atoms, or if it stood over 6 Å above the starting top. DFT calculated 6 of them and relaxed 4, with PET-MAD-S choosing the optimiser's steps. The lowest in this cell needn't be the real surface's form, nor one that it can reach.", "known_errors": "This surface's values haven't been checked against measurements. On elemental metals, r²SCAN+rVV10 overbound 14 measured adatoms by a mean 12% of their bonds (0.41 eV), and RPBE erred by 5%. Against nine measured enthalpies of reactions among main-group gases, the bare electronic energies were off by a mean 2% (0.16 eV) in r²SCAN+rVV10, 8% in RPBE, 5% in rev-vdW-DF2 and 2% in HSE06. Against four of tungsten's fluorides, which also lack spin–orbit coupling, r²SCAN+rVV10 overbound by a mean 7% (0.9 eV). Removal energies haven't been checked against measurements, and aren't etch rates. They can jump by several eV between coverages, with how well the hole heals. Of about 1,600 whose remaining atoms another calculation also reached, a fifth were over 10% lower with the rest in its lowest known form. RPBE's removal energies can be far below the others'. In one test each on Si, TiN and HfO₂, relaxing the slabs in RPBE at its own volume raised them by 1, 5 and 19% (up to 0.65 eV), which closed under a fifth of that difference. A second search, twice as hard and from another seed, ended over 0.05 eV a cell above or below the first in 3 of 78 plain overlayers, and in 33 of 76 rebuilt layers. Those 33 differed by a median 3% of the mean reaction energy (0.04 eV), and four by over 10%. On the same structures and one k-point, VASP differed from our DFT code by a mean 0.7% in both 173 reaction energies (0.01 eV) and 100 removal energies (0.03 eV).", "lowest_structure_in_r²SCAN+rVV10": "The added atoms lie on the surface, and break none of its back bonds.", "reaction_energies_eV (negative is downhill)": [{"reaction": "OH(surface) + HBr(g) → Br(surface) + H₂O(g)", "mean_from_the_starting_surface": {"r²SCAN+rVV10": -0.18, "RPBE": -0.06, "rev-vdW-DF2": -0.15, "HSE06": -0.15}, "methods_on_its_sign": "they agree, but in r²SCAN+rVV10 the starting surface's own lower form could account for its being downhill"}, {"reaction": "OH(surface) + 1/2 Br₂(g) → Br(surface) + 1/2 O₂(g) + 1/2 H₂(g)", "mean_from_the_starting_surface": {"r²SCAN+rVV10": 1.78, "RPBE": 1.83, "rev-vdW-DF2": 1.84, "HSE06": 1.92}, "methods_on_its_sign": "they agree"}], "the_modified_layer": {"about": "All in r²SCAN+rVV10, as means over each group. For the surface's own atoms, two numbers are the values before and after the modification. Bonds are judged by distance. A back bond joins two of the starting surface's atoms, other than H and terminal groups, and counts as broken once it's 25% longer or another atom has gone into it. ICOHP (more negative for a stronger covalent bond, and not a bond energy) and the bond order ICOBI come from our DFT code's own, still provisional projection, and compare only between bonds of the same elements. Bader's charges are left out where their basins are in doubt. Löwdin's depend on the projection, and show only trends.", "added_atoms": [{"atoms": "1 Br, bonded to 1 Al", "height_over_those_Å": 2.26, "Bader_charge_e": -0.8, "Löwdin_charge_e": -0.27, "Br–Al": {"length_Å": 2.325, "ICOHP_eV": -6.35, "ICOBI": 0.82}}], "lowest_and_highest_added_atom_over_the_starting_top_Å": [0.09, 0.09], "mean_distance_to_the_nearest_like_added_atom_Å": {"Br": 9.95}, "the_surface's_atoms": [{"atoms": "1 Al, bonded to 1 Br of the added atoms", "rise_Å": -0.01, "Bader_charge_e": [2.52, 2.48], "change_of_Löwdin_charge_e": -0.19, "back_bonds_an_atom": {"before": 3.0, "kept": 3.0}, "kept_back_bonds": {"to": "N", "length_Å": [1.893, 1.882], "ICOHP_eV": [-5.43, -5.47], "ICOBI": [0.576, 0.604]}}], "broken_back_bonds_in_the_cell": 0}, "levels_eV": {"about": "The edges are the highest filled and lowest empty levels on the mesh, from the vacuum over the top face. The whole slab's are often states of its untreated back, so the upper half's take only levels with a third or more of their weight above about the starting slab's middle, and can jump by 1 eV or more as a level crosses that share. They are a thin slab's, which may be surface states, and aren't the bulk's ionisation energy or electron affinity.", "edges": {"r²SCAN+rVV10": {"before": {"whole_slab": [-6.93, -1.84], "upper_half": [-6.93, -1.84]}, "after": {"whole_slab": [-7.26, -2.17], "upper_half": [-7.26, -2.17]}}, "HSE06": {"before": {"whole_slab": [-7.52, -1.68], "upper_half": [-7.52, -1.68]}, "after": {"whole_slab": [-7.88, -2.01], "upper_half": [-7.88, -2.01]}}}, "rise_of_the_vacuum_level_over_the_held_atoms'_potential": {"r²SCAN+rVV10": 0.37, "RPBE": 0.35, "rev-vdW-DF2": 0.34, "HSE06": 0.37}}, "other_structures": {"others_that_r²SCAN+rVV10_relaxed_to_within_0.01_to_0.2_eV_a_cell": 1}, "structure": {"about": "Relaxed in r²SCAN+rVV10, in Cartesian Å, and without its 90 deepest atoms.", "cell": [[10.556, 0.0, 0.0], [-4.685, 8.773, 0.0], [0.0, 0.0, 33.0]], "added": ["Br 5.85 5.34 15.42"], "others": ["H 3.55 4.11 15.44", "H 8.93 1.26 15.31", "H 1.07 2.69 15.31", "H 1.58 8.61 15.28", "H -0.97 7.20 15.22", "O 0.85 8.20 14.79", "O 8.22 0.87 14.79", "O 0.36 2.30 14.79", "O 2.97 3.71 14.79", "O -1.72 6.78 14.79", "H 6.98 3.40 14.05", "H 4.19 1.98 14.03", "H 1.46 0.53 14.03", "H -0.87 4.94 14.02", "H 1.85 6.39 14.02", "H 4.59 7.86 14.02", "Al -2.11 7.30 13.19", "Al 2.92 4.35 13.18", "Al 0.20 2.90 13.17", "Al 0.61 8.75 13.16", "Al 8.03 1.43 13.16", "Al 5.67 5.85 13.16", "N 1.66 0.18 13.08", "N 4.40 1.65 13.08", "N 7.14 3.11 13.08", "N -0.68 4.57 13.08", "N 2.06 6.04 13.08", "N 4.79 7.51 13.07", "N 7.32 6.06 12.28", "N 4.58 4.60 12.27", "Al -2.35 4.40 12.24", "Al 5.47 2.94 12.24", "N -0.89 1.68 12.24", "N 6.92 0.22 12.24", "N 1.84 3.13 12.24", "Al 2.72 1.48 12.23", "Al 0.00 0.03 12.23", "N -0.49 7.53 12.23", "Al 0.38 5.87 12.23", "Al 3.11 7.33 12.23"]}, "run_times": ["r²SCAN+rVV10 relaxation of the starting surface in our DFT code, with other functionals' single points (132 atoms): 352 s on 16 vCPUs (AMD EPYC).", "r²SCAN+rVV10 relaxations of a gas in our DFT code, with other functionals' single points, 5 runs (2 to 3 atoms): 29 to 800 s each on 8 vCPUs (AMD EPYC).", "r²SCAN+rVV10 relaxations with the treatment undone, in our DFT code (132 atoms): 459 s on 16 vCPUs (AMD EPYC).", "HSE06 single points in our DFT code, from r²SCAN+rVV10's states (132 atoms): 659 s on 32 vCPUs (AMD EPYC 9755).", "basin hopping on the learned potentials PET-MAD-XS and PET-MAD-S (1.6), 2 runs (131 atoms): 1,186 to 1,357 s each on 16 vCPUs (AMD EPYC, Intel Xeon).", "r²SCAN+rVV10 relaxations of a coverage's candidates in our DFT code, with other functionals' single points (131 atoms): 591 s on 16 vCPUs (AMD EPYC).", "relaxations with a learned potential, and not DFT (131 atoms): 1 s on one shared H100.", "a look for atoms to remove, on the learned potential PET-MAD-S (1.6): 1 s on 16 vCPUs (AMD EPYC).", "HSE06 single points in our DFT code, from r²SCAN+rVV10's states (131 atoms): 30 s on one H100."]}